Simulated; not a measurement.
{"formula": "ScCl3·6H2O", "space_group": "P2_1/c", "property": "effective masses", "method": {"name": "r²SCAN+rVV10 without spin–orbit coupling or phonons, as the bare bands' conductivity masses, averaged over each edge's carriers at 300 K", "program": "The DFT code and BoltzTraP2 26.3.1"}, "notes": ["A carrier's mass is the harmonic mean over directions.", "The distance to the next band is the least at one k-point, among the states within 0.1 eV of the edge.", "A density-of-states mass gives the effective density of states at 300 K, and can lie under the conductivity mass where a band isn't parabolic.", "Values are capped at 50 mₑ. A heavier mass is only rough, and the interpolation's noise can make it far too light.", "Coordinates of k are in the reciprocal axes of the conventional cell.", "The remaining notes are on the crystal's structure and ground state.", "In a crystal of molecules, the gap in r²SCAN+rVV10 was typically 35 to 45% narrower than by G₀W₀ in our tests."], "caution": "Some of these results are doubtful; see the notes after them.", "structure": {"cell": {"a": 6.517, "b": 6.411, "c": 11.668, "beta": 97.75}, "sites": [["Sc", "2a", 0, 0, 0], ["O", "4e", 0.0882, 0.2188, 0.4245], ["O", "4e", 0.1885, 0.6666, 0.3969], ["O", "4e", 0.2092, 0.4957, 0.1952], ["H", "4e", -0.01, 0.1219, 0.379], ["H", "4e", 0.2226, 0.1494, 0.4438], ["H", "4e", 0.2071, 0.1568, 0.6967], ["H", "4e", 0.2123, 0.6063, 0.3212], ["H", "4e", 0.3091, 0.7504, 0.427], ["H", "4e", 0.3303, 0.5286, 0.1578], ["Cl", "2d", 0.5, 0, 0.5], ["Cl", "4e", 0.2866, 0.016, 0.1587]], "relaxed_in": "r²SCAN+rVV10", "starting_structure": "a measured one from the Crystallography Open Database"}, "values": {"electron_mass_mₑ": 50, "electron_masses_by_direction_mₑ": {"along b": 31, "at 21° from the normal to the bc plane": 42, "at 6° from [10−1]": "over 50"}, "electron_density_of_states_mass_mₑ": 24, "effective_density_of_conduction_states_at_300_K_per_cm3": 3e+21, "conduction_bottom_at": "zone-boundary point k = (0.5, 0.5, −0.5)", "distance_to_the_next_conduction_band_eV": 0.0, "hole_mass_mₑ": 8.3, "hole_masses_by_direction_mₑ": {"along b": 5.7, "at 2° from a": 7.0, "at 2° from the normal to the ab plane": 23}, "hole_density_of_states_mass_mₑ": 16, "effective_density_of_valence_states_at_300_K_per_cm3": 1.6e+21, "valence_top_at": "Γ", "distance_to_the_next_valence_band_eV": 0.0}, "ground_state": {"method": "r²SCAN+rVV10", "program": "dft", "energy_above_hull_meV_per_atom": 0, "magnetic_order": "none"}, "notes_on_the_results": {"notes": ["Electrons, whose edge lies at the zone-boundary point k = (0.5, 0.5, −0.5): 31.4 mₑ along b, 41.5 at 21° from the normal to the bc plane and 230 at 6° from [10−1], with a harmonic mean of 49.7. Their density-of-states mass, with all bands and valleys, is 24.4 mₑ. Two bands meet at the edge, to within 5 meV.", "The valence band comes within 0.02 eV of its top at the zone-boundary point k = (0.5, 0.5, −0.5) too.", "Two bands meet at the valence top, to within 5 meV.", "HSE06 puts the conduction bottom at Γ, so the electrons' masses may differ from these."], "on_the_method": {"known_error": "We have no test on crystals of molecules or on bands as narrow as its electrons' and holes', whose masses depend strongly on the functional, and whose real carriers often hop as small polarons."}}, "run_times": {"this_property": ["r²SCAN+rVV10 single point with band energies, 5 runs (44 atoms, 24 k-points): from 12 s (bands at 39 k-points) to 45 s (bands at 320 k-points) on 16 vCPUs (Intel Xeon), summing to 2.2 min.", "BoltzTraP2, band interpolation and Boltzmann transport (44 atoms, 16 bands, 530 irreducible k-points): 5 s on 4 vCPUs (AMD EPYC).", "Together these used 36 vCPU-minutes."]}}